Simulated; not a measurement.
{"formula": "RbLiBrCl", "space_group": "Cmcm", "property": "orbital make-up of the electronic states", "method": {"name": "r²SCAN+rVV10, with Löwdin's projections of the states", "program": "our DFT code", "known_error": "In our tests on 61 crystals, our DFT code and VASP agreed within 0.05 eV on a centre and 1 point on a share nine times in ten, but another choice of orbitals often changes a share by 10 to 60% of itself, and typically moves a centre by 0.1 eV, or by 0.3 for an early metal's d and 0.7 for a metal's p."}, "notes": ["Our DFT code projects the states on free atoms' orbitals, made orthogonal by Löwdin's method, and our own script averages over energy, so counts and shares are approximate.", "A shell's centre is the mean energy of the middle 80% of its filled states, over all its element's atoms, and its marks are the means around their 10% and 90% points. Its count includes its share of the bonds, so a formally empty shell has one too.", "Energies are from the valence-band top, and states are counted down to −17 eV. A shell may have gaps between its marks, so its centre is a mean and needn't be a level. Weight in a distant band can pull a mark far out, and the centre too.", "The shares of the highest filled and the lowest empty state are means over any states that are degenerate with them. Those within 0.3 eV can differ, since a flatter band nearby can outweigh that state.", "These states are calculated without spin–orbit coupling, which would split Br 4p and Rb 4p.", "The remaining notes are on the crystal's structure and ground state.", "The gap of a halide in r²SCAN+rVV10 is typically 25 to 35% too narrow, by our tests."], "caution": "Some of these results are doubtful; see the notes after them.", "values": {"filled_shells": {"Rb 4p": {"electrons_per_atom": 6.0, "centre_eV": -8.72, "lower_mark_eV": -8.8, "upper_mark_eV": -8.7}, "Br 4p": {"electrons_per_atom": 5.8, "centre_eV": -0.71, "lower_mark_eV": -1.5, "upper_mark_eV": -0.3}, "Cl 3p": {"electrons_per_atom": 5.8, "centre_eV": -1.33, "lower_mark_eV": -2.2, "upper_mark_eV": -0.5}}, "shares_within_0.3_eV_of_the_valence_band_top_percent": {"Br 4p": 90, "Cl 3p": 9, "the rest": 1}, "shares_within_0.3_eV_of_the_conduction_band_bottom_percent": {"Br 4p": 1, "Cl 3p": 1, "the rest": 98}, "shares_of_the_highest_filled_state_percent": {"Br 4p": 90, "Cl 3p": 9}, "shares_of_the_lowest_empty_state_percent": {"the rest": 100}}, "structure": {"cell": {"a": 4.321, "b": 14.536, "c": 7.139}, "sites": [["Rb", "4c", 0, 0.3779, 0.25], ["Li", "4c", 0, 0.1022, 0.25], ["Br", "4c", 0, 0.6936, 0.25], ["Cl", "4a", 0, 0, 0]], "relaxed_in": "r²SCAN+rVV10", "starting_structure": "a calculated one, made by putting other elements into a structure from the Materials Project or the Crystallography Open Database and relaxing it with the learned potential PET-OMat"}, "ground_state": {"method": "r²SCAN+rVV10", "program": "our DFT code", "energy_above_hull_meV_per_atom": 3, "magnetic_order": "none"}, "notes_on_the_results": {"notes": ["The highest energy at which Rb 4p holds most of the states is −8.59 eV, and the next band begins 6.00 eV above that.", "The rest of the states lies in shells that aren't named, such as most elements' outer s, or in no orbital, as between the atoms. At the conduction-band bottom it is so large that the named shells are a poor description. Most metals' empty p shells aren't projected on, so their neighbours' counts and shares take in part of that weight."]}, "run_times": {"this_property": ["Our DFT code, r²SCAN+rVV10 single point with density of states (8 atoms, 144 k-points, 1,568-point k-mesh for the density of states): 16 s on 16 vCPUs (AMD EPYC)."]}}